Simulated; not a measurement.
{"formula": "Mg2RuAl3", "space_group": "P6_3/mmc", "property": "optical response and colour of a metal", "method": {"name": "r²SCAN", "program": "dft", "known_error": "In our tests on 21 metals, its reflectance near 633 nm missed the measured one by 4 percentage points in the median, but by 19 to 28 in copper, TiN and AuAl₂, and in an earlier test by 38 in VN."}, "notes": ["The spectrum is that of independent particles, without local fields or spin–orbit coupling. The free electrons' damping isn't calculated, but taken as 0.1 eV. The transitions between bands are smeared by 0.1 eV, and their lifetimes, which would smooth peaks and dips, are left out.", "A reflectance is a flat surface's at normal incidence, and the colour is that of its mirror reflection in daylight. They and ε are means over polarisations. The film is free-standing and has that mean ε, and the sunlight is AM1.5G. The sphere is far smaller than the wavelength, and a value for a range is a mean over photon energy. The dip is the lowest clear local minimum from 390 to 750 nm, and its place is only rough.", "The lowest plasmon is taken as the first energy at which ε₁ rises through zero with an ε₂ under 2, or under 5 if that zero is sharp. The strongest peak of energy loss can lie far higher. Over 8 eV ε₁ often grazes zero, so the plasmon can be many eV wide, and another zero could have counted. Its energy hasn't been tested against measurement."], "structure": {"cell": {"a": 5.264, "c": 8.359}, "sites": [["Mg", "4f", "1/3", "2/3", 0.0521], ["Ru", "2a", 0, 0, 0], ["Al", "6h", 0.8359, 0.6718, 0.25]], "relaxed_in": "r²SCAN", "starting_structure": "a calculated one from the Alexandria database"}, "values": {"unscreened_plasma_energy_of_free_electrons_eV": 4.55, "least_unscreened_plasma_energy_over_polarisations_eV": 3.57, "polarisation_of_plasmon_and_onset": "along c", "lowest_plasmon_eV": 16.4, "interband_onset_eV": null, "reflectance_percent": {"450 nm": 53, "550 nm": 55, "633 nm": 56, "650 nm": 56}, "permittivity_at_633_nm": {"ε1": 1.1, "ε2": 20}, "dip_in_reflectance": {"wavelength_nm": 430, "reflectance_percent": 50}, "interband_ε2": {"0.5 eV": 52, "0.75 eV": 40, "1 eV": 35, "1.25 eV": 26, "1.5 eV": 21, "2 eV": 20, "3 eV": 16, "5 eV": 8.0}, "colour_CIELAB": {"L*": 80, "a*": -3, "b*": 1, "C*": 3}, "sunlight_absorbed_by_an_opaque_piece_percent": 39, "daylight_through_a_10_nm_film_percent": 20, "width_of_hyperbolic_range_eV": 0.0, "absorption_of_a_small_sphere_in_water_um2_per_um3": {"400 to 700 nm": 14, "700 to 1350 nm": 5.1}, "mean_interband_ε2_from_800_to_2500_nm": 33}, "ground_state": {"method": "r²SCAN", "program": "dft", "energy_above_hull_meV_per_atom": 83, "magnetic_order": "none"}, "notes_on_the_results": {"notes": ["The free electrons' plasma energy is 4.55 eV (3.6 across c and 6.0 along c). The plasmon is given for light polarised along c, where the crystal conducts best. With the transitions between bands, the lowest plasmon lies at 16.40 eV, where that polarisation's ε₁ rises through zero and ε₂, with the free electrons' part, is 0.25.", "For light polarised along c, the ε₂ of the transitions between bands is already over 1 at 0.3 eV, the lowest energy that is looked at, so no onset is given. A clear window, in which it stays under 1 just above the plasmon, is looked for only where the plasmon lies under 5 eV.", "At 633 nm, by axis, ε is 6.7 + 21i across c and −10 + 17i along c. Depending on the polarisation, it reflects 51% across c and 65% along c, a contrast of 14 points.", "The absorption of a small sphere of it in water has no strong, clear peak between 0.5 and 5 eV, but rises to 65 μm² per μm³ by 5 eV. The sphere's plasmon needs ε₁ near −3.5 and a small ε₂.", "From 1.32 eV to 2.38 eV, ε₁ is negative for one polarisation and positive for another. But to count as hyperbolic it has to be larger in size than ε₂ in both, and no such range is 0.05 eV wide. Within that stretch it comes nearest at 1.72 eV, where ε is 6.9 + 21i across c and −14 + 18i along c."]}, "run_times": {"this_property": ["r²SCAN single point with independent-particle optics (12 atoms, 384 k-points, 118 bands, k·p interpolation between the k-points): 77 s on 4 vCPUs (AMD EPYC)."]}}